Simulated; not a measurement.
{"formula": "HfNi2Si2", "space_group": "P4/nmm", "property": "relaxed structure and formation energy", "method": {"name": "r²SCAN", "program": "dft", "known_error": "On alloys and other crystals with few anions or none in our tests, it missed measured formation enthalpies by 0.05 eV per atom and volumes by 1.5% on average. Its competing phases and elements may have used any of our builds. Put on one zero, their energies agreed within 0.13 meV per atom in nine of ten, but about one magnetic run in fifty ended in another state."}, "notes": ["A learned potential took the relaxation's first steps, and DFT finished it. No distortion of lower symmetry was looked for, except any that an order of spins or orbitals brings, so the crystal may be unstable against one.", "The values with spin–orbit coupling rest on a further run, with no atom moved. All the others leave it out.", "The hull is built from a list of measured and predicted phases of these elements, in the same method. Most of those were relaxed by a learned potential and then loosely by DFT, which in a few left the potential's cell as it was.", "In our tests the cohesive energies of 22 transition metals missed by 0.4 eV per atom on average, and a compound carries its elements' errors in proportion.", "The states at the Fermi level are averaged over about 0.1 eV.", "A label such as Ni1 counts that element's sites, in the structure's order.", "The formation energy is relative to hcp Hf, ferromagnetic fcc Ni and diamond Si."], "structure": {"origin_choice": 2, "cell": {"a": 3.702, "c": 9.7}, "sites": [["Hf", "2c", 0.25, 0.25, 0.2419], ["Ni", "2a", 0.75, 0.25, 0], ["Ni", "2c", 0.25, 0.25, 0.6362], ["Si", "2b", 0.75, 0.25, 0.5], ["Si", "2c", 0.25, 0.25, 0.8645]], "relaxed_in": "r²SCAN", "before_relaxation": {"source": "a calculated one from the Alexandria database", "space_group": "P4/nmm", "origin_choice": 2, "cell": {"a": 3.746, "c": 9.688}, "sites": [["Hf", "2c", 0.25, 0.25, 0.243], ["Ni", "2a", 0.75, 0.25, 0], ["Ni", "2c", 0.25, 0.25, 0.635], ["Si", "2b", 0.75, 0.25, 0.5], ["Si", "2c", 0.25, 0.25, 0.8641]]}}, "values": {"formation_energy_eV_per_atom": -0.768, "energy_above_hull_meV_per_atom": 7, "cohesive_energy_eV_per_atom": 5.77, "band_gap_eV": 0.0, "states_at_fermi_level_per_eV_per_atom": 0.36, "unenhanced_sommerfeld_coefficient_mJ_per_K2_per_mol_of_atoms": 0.86, "density_g_per_cm3": 8.8, "volume_Å3_per_atom": 13.29, "magnetic_order": "none", "formation_energy_with_spin_orbit_eV_per_atom": -0.765, "band_gap_with_spin_orbit_eV": 0.0, "states_at_fermi_level_with_spin_orbit_per_eV_per_atom": 0.36, "dimensions_of_bonding": 3, "is_polar": false, "nearest_neighbours_Å": {"Ni–Si": 2.21, "Hf–Si": 2.81}, "neighbours": {"Hf": "8 Si (4 at 2.81 and 4 at 3.11 Å), 8 Ni (4 at 2.87 and 4 at 2.99 Å) and 4 Hf at 3.70 Å [1 more Si at 3.66 Å]", "Ni1": "4 Si at 2.27 Å, 4 Ni at 2.62 Å and 4 Hf at 2.99 Å [distorted cuboctahedron]", "Ni2": "5 Si (1 at 2.21 and 4 at 2.27 Å) and 4 Hf at 2.87 Å", "Si1": "4 Ni at 2.27 Å, 4 Si at 2.62 Å and 4 Hf at 3.11 Å [distorted cuboctahedron]", "Si2": "5 Ni (1 at 2.21 and 4 at 2.27 Å) and 4 Hf at 2.81 Å"}, "lowest_mixture_of_other_formulas": [{"formula": "Hf3Ni4Si4", "space_group": "Immm", "share_of_atoms": 0.733, "formation_energy_eV_per_atom": -0.873, "structure_is_by_analogy": true}, {"formula": "NiSi", "space_group": "Pnma", "share_of_atoms": 0.267, "formation_energy_eV_per_atom": -0.475, "structure_is_from": "the Materials Project"}], "energy_above_that_mixture_meV_per_atom": -1}, "notes_on_the_results": {"notes": ["The crystal lies 7 meV per atom above another structure of this formula, a measured one (COD 1539240) in space group I4/mmm. That structure has a formation energy of −0.774 eV per atom and 13.3 Å³ per atom, and is listed with 5 atoms in its primitive cell. On its own mesh of k-points, that structure's gap is zero in r²SCAN.", "Weak moments appear on a coarse mesh of k-points, but not on the finest."]}, "run_times": {"relaxation_and_ground_state": ["The learned potential PET-OMat, first guess at the structure, which DFT may not use (10 atoms): 10 s on 4 vCPUs (AMD EPYC).", "r²SCAN single point, 7 runs: from 7 s (10 atoms, 256 k-points, light settings) to 54 s (20 atoms, 128 k-points, spin-polarised, light settings) on 4 vCPUs (AMD EPYC), summing to 2.4 min.", "r²SCAN single point, 4 runs (spin-polarised): from 13 s (20 atoms, 128 k-points, light settings) to 18 s (10 atoms, 845 k-points) on 16 vCPUs (AMD EPYC), summing to 63 s.", "r²SCAN relaxation, 2 runs (10 atoms): 13 s (845 k-points, 5 steps) and 23 s (294 k-points, spin-polarised, 6 steps) on 16 vCPUs (AMD EPYC).", "r²SCAN single point with band energies (10 atoms, 324 k-points, bands at 164 k-points): 10 s on 16 vCPUs (AMD EPYC).", "r²SCAN single point with density of states (10 atoms, 128 k-points, 1,024-point k-mesh for the density of states): 14 s on 4 vCPUs (AMD EPYC).", "r²SCAN+SOC single point with density of states (10 atoms, 128 k-points, 1,024-point k-mesh for the density of states): 20 s on 16 vCPUs (AMD EPYC).", "Together these used 45 vCPU-minutes."]}}